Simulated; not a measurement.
{"material": "amorphous Er₀.₅Si₀.₅O₁.₀₇N₀.₄₆ on GaN", "family": "amorphous insulators on GaN and silicon carbide", "design": {"channel": "GaN", "host": "Si", "guest": "Er", "share": 0.5, "nitrogen": 0.3}, "what": "one cell of amorphous Er₀.₅Si₀.₅O₁.₀₇N₀.₄₆", "formula": "Er22N20O47Si22", "method": "Quenched from the melt with the learned potential PET-MAD, which also gave the vibrations, and relaxed with its cell in r²SCAN (our DFT code). The gap with vibrations is from one snapshot, so its difference from the gap at rest is noisy. A gap is at Γ. It passes over one filled level for every 20 anions, and up to as many empty ones that are spread over fewer than ten atoms. The optical permittivity is from r²SCAN in VASP.", "check_against_measurements": {"summary": "Barriers for holes were compared with 18 photoemission values from three groups, mostly of simple oxides on GaN. A change of insulator within one group's values was 0.63 eV off, against 1.03 eV for predicting no change, but among the metal oxides alone it was hardly better than predicting no change. Barriers for electrons failed the same check (1.6 eV off, no better than no change), and oxynitrides, the interface's own dipole and the other properties are unchecked.", "properties": {"barrier for holes": {"bar": "missed, with an error in a change of 0.63 eV, where 0.5 was allowed and predicting no change gives 1.03", "least_change_taken_as_resolved": "0.65 eV"}}, "failed": {"barrier for electrons": "an error in a change of 1.63 eV, against a bar of 0.50 and 1.60 for predicting no change"}}, "known_limit": "Against 12 measured cases on GaN and SiC, ten of this method's conduction edges were within about 0.8 eV, as often high as low. MgO's was about 3 eV too low, and that of an oxide of Al and Ti 1.5 eV too high. So a change in the barrier for electrons between insulators was no better than predicting none. Where our DFT code holds a lanthanide's 4f shell in the core, it uses pslibrary's PAW files with an added f projector. That projector was set by agreement with VASP, so a repeat in VASP isn't wholly independent.", "caveats": ["The learned potential treated Er as Y. DFT has Er with its 4f shell in the core, so the edges leave out any 4f levels.", "By our own rule, a cell is partly crystallised if its cations' strongest Bragg peak is over half a perfect crystal's. Glassy ones have 0.15 to 0.4 of it, and some lie between.", "The hybrid's gaps of these glasses can miss those of real films by about 2 eV either way. Silica's is 9.9 eV against a measured 8.9 (Afanas'ev and Stesmans, 2000), and MgO's barriers on GaN are 2.3 eV for holes and 0.1 for electrons, against a measured 1.2 and 2.8 (Supardan and colleagues, 2019)."], "quench_ps": 13.8, "partly_crystallised": false, "density_g_cm3": 6.095, "optical_permittivity_zz": 3.57, "gap_ev": {"r2scan": 3.917, "hse06": 4.812, "dielectric_dependent_pbe0": 5.803, "dielectric_dependent_pbe0_with_vibrations": 5.669}, "cations": {"Er": {"anions_around": 6.682, "median_bond_angstrom": 2.313}, "Si": {"anions_around": 4.0, "median_bond_angstrom": 1.679}}, "largest_force_left_ev_angstrom": 0.043, "structure_from_learned_potential": {"lattice_angstrom": [[11.423, 0.0, 0.0], [0.0, 11.423, 0.0], [0.0, 0.0, 11.423]], "sites_fractional": [["O", 0.6474, 0.8798, 0.8629], ["O", 0.0755, 0.6077, 0.225], ["O", 0.6226, 0.295, 0.9137], ["N", 0.3961, 0.8574, 0.6576], ["Er", 0.2566, 0.2241, 0.8153], ["Er", 0.4939, 0.146, 0.6051], ["Er", 0.0251, 0.3077, 0.4505], ["Si", 0.5501, 0.1733, 0.9064], ["N", 0.4806, 0.7325, 0.4739], ["O", 0.6988, 0.3839, 0.6018], ["N", 0.1555, 0.3382, 0.6004], ["Si", 0.7008, 0.0056, 0.8067], ["Si", 0.3953, 0.7469, 0.3481], ["O", 0.0748, 0.2505, 0.8456], ["O", 0.1214, 0.5196, 0.7644], ["Si", 0.7444, 0.277, 0.5211], ["Er", 0.0023, 0.4122, 0.9164], ["O", 0.935, 0.8068, 0.2734], ["O", 0.0682, 0.6357, 0.9938], ["Er", 0.2981, 0.6992, 0.5797], ["O", 0.1804, 0.1682, 0.4378], ["Er", 0.9255, 0.167, 0.7485], ["O", 0.2372, 0.0437, 0.8677], ["Er", 0.7575, 0.7968, 0.4055], ["O", 0.0111, 0.9868, 0.9116], ["N", 0.2582, 0.7627, 0.3915], ["Er", 0.7614, 0.7054, 0.865], ["O", 0.7207, 0.237, 0.1994], ["O", 0.6817, 0.6138, 0.4185], ["N", 0.4319, 0.9867, 0.4693], ["O", 0.6004, 0.1069, 0.026], ["O", 0.5294, 0.329, 0.2849], ["N", 0.6412, 0.8945, 0.5388], ["Er", 0.2964, 0.8635, 0.1266], ["O", 0.3228, 0.5008, 0.6416], ["O", 0.9466, 0.4769, 0.4085], ["N", 0.6315, 0.6815, 0.0552], ["O", 0.0828, 0.9466, 0.401], ["O", 0.8282, 0.6458, 0.1717], ["Si", 0.2498, 0.2362, 0.5415], ["Si", 0.8854, 0.9833, 0.9928], ["Si", 0.4958, 0.8707, 0.5461], ["O", 0.882, 0.0639, 0.1143], ["Si", 0.5144, 0.6354, 0.9729], ["O", 0.9295, 0.7647, 0.7908], ["O", 0.1007, 0.3312, 0.2707], ["O", 0.4127, 0.2029, 0.932], ["N", 0.8468, 0.8427, 0.0252], ["Si", 0.1448, 0.5873, 0.1012], ["N", 0.298, 0.1401, 0.6422], ["Si", 0.4203, 0.386, 0.3623], ["Er", 0.2322, 0.9738, 0.5415], ["Si", 0.1721, 0.4798, 0.6363], ["O", 0.2065, 0.8399, 0.9308], ["N", 0.3214, 0.0329, 0.2533], ["O", 0.9211, 0.347, 0.0741], ["O", 0.252, 0.2322, 0.1374], ["Si", 0.7272, 0.5767, 0.0933], ["Er", 0.1432, 0.1069, 0.2476], ["O", 0.8797, 0.2618, 0.567], ["Si", 0.3823, 0.5554, 0.1778], ["Er", 0.783, 0.2322, 0.0114], ["Er", 0.7677, 0.0672, 0.2759], ["O", 0.7297, 0.8666, 0.2227], ["N", 0.6757, 0.1472, 0.5071], ["O", 0.5607, 0.0468, 0.2592], ["Si", 0.8478, 0.7935, 0.1636], ["O", 0.7416, 0.3498, 0.391], ["N", 0.7921, 0.0051, 0.6872], ["N", 0.1577, 0.4445, 0.0711], ["Si", 0.4434, 0.9907, 0.3224], ["Er", 0.8171, 0.5388, 0.5407], ["O", 0.1397, 0.5807, 0.5418], ["O", 0.9009, 0.7203, 0.51], ["Er", 0.6031, 0.8859, 0.0659], ["O", 0.7023, 0.4652, 0.188], ["O", 0.7807, 0.5794, 0.7198], ["O", 0.4536, 0.8502, 0.2642], ["Er", 0.6766, 0.4309, 0.7897], ["Er", 0.9433, 0.8637, 0.636], ["Si", 0.9787, 0.0318, 0.4501], ["Er", 0.1005, 0.7114, 0.8246], ["Er", 0.9488, 0.4632, 0.2173], ["Er", 0.406, 0.915, 0.8435], ["N", 0.8021, 0.0661, 0.9005], ["N", 0.3708, 0.3056, 0.4809], ["N", 0.483, 0.4832, 0.4643], ["Si", 0.4231, 0.4119, 0.5827], ["Er", 0.4278, 0.1419, 0.1247], ["O", 0.5654, 0.5849, 0.8514], ["N", 0.4624, 0.6266, 0.2813], ["Si", 0.2094, 0.3602, 0.1795], ["N", 0.8422, 0.9718, 0.454], ["N", 0.3271, 0.433, 0.2509], ["O", 0.4367, 0.7546, 0.9603], ["O", 0.7877, 0.5313, 0.9725], ["Er", 0.0646, 0.7109, 0.3883], ["Si", 0.1475, 0.971, 0.9483], ["O", 0.0222, 0.0509, 0.5882], ["O", 0.1407, 0.8139, 0.645], ["O", 0.1513, 0.9882, 0.0892], ["Si", 0.7319, 0.0123, 0.5514], ["O", 0.8467, 0.3211, 0.833], ["O", 0.4853, 0.3397, 0.685], ["Si", 0.5409, 0.6083, 0.4124], ["Si", 0.6709, 0.3482, 0.2668], ["O", 0.2751, 0.6488, 0.1352], ["O", 0.4485, 0.5322, 0.0539], ["O", 0.9603, 0.1397, 0.3562], ["O", 0.4239, 0.965, 0.0371], ["N", 0.5679, 0.0839, 0.7867]]}, "structure_after_r2scan": {"lattice_angstrom": [[11.393, 0.099, 0.047], [0.099, 11.339, -0.098], [0.047, -0.098, 11.243]], "sites_fractional": [["O", 0.6472, 0.8797, 0.8658], ["O", 0.0768, 0.6092, 0.2329], ["O", 0.6269, 0.2978, 0.9132], ["N", 0.3924, 0.8609, 0.6589], ["Er", 0.2552, 0.2249, 0.8224], ["Er", 0.4891, 0.1453, 0.6092], ["Er", 0.0199, 0.2987, 0.4507], ["Si", 0.5507, 0.1785, 0.9072], ["N", 0.4791, 0.7302, 0.4756], ["O", 0.6992, 0.3897, 0.6074], ["N", 0.1497, 0.3432, 0.5927], ["Si", 0.7005, 0.0047, 0.8078], ["Si", 0.3954, 0.7457, 0.3481], ["O", 0.0728, 0.2488, 0.8462], ["O", 0.1183, 0.5221, 0.767], ["Si", 0.739, 0.2776, 0.5247], ["Er", 0.997, 0.41, 0.9149], ["O", 0.9369, 0.8101, 0.2701], ["O", 0.0702, 0.6523, 0.9995], ["Er", 0.2941, 0.7027, 0.5797], ["O", 0.1792, 0.16, 0.4386], ["Er", 0.9253, 0.1629, 0.7482], ["O", 0.2416, 0.0475, 0.8728], ["Er", 0.7587, 0.7947, 0.4036], ["O", 0.0147, 0.9835, 0.9079], ["N", 0.2586, 0.7654, 0.3947], ["Er", 0.7645, 0.7073, 0.8646], ["O", 0.7261, 0.2329, 0.2004], ["O", 0.6826, 0.6139, 0.4201], ["N", 0.4303, 0.9873, 0.4702], ["O", 0.6014, 0.1116, 0.0272], ["O", 0.5276, 0.3237, 0.276], ["N", 0.6402, 0.8927, 0.5368], ["Er", 0.3021, 0.8646, 0.1224], ["O", 0.3195, 0.5037, 0.638], ["O", 0.941, 0.4646, 0.41], ["N", 0.6339, 0.6822, 0.0592], ["O", 0.0784, 0.929, 0.4165], ["O", 0.8321, 0.6426, 0.1727], ["Si", 0.2463, 0.2362, 0.5408], ["Si", 0.8871, 0.9804, 0.9903], ["Si", 0.4946, 0.8705, 0.547], ["O", 0.8843, 0.0612, 0.1143], ["Si", 0.5187, 0.6385, 0.9735], ["O", 0.9302, 0.7662, 0.7885], ["O", 0.1021, 0.3275, 0.2712], ["O", 0.4135, 0.2115, 0.9352], ["N", 0.8483, 0.8398, 0.0206], ["Si", 0.1433, 0.5932, 0.1038], ["N", 0.2935, 0.1434, 0.6461], ["Si", 0.4189, 0.3837, 0.3582], ["Er", 0.2325, 0.9741, 0.5461], ["Si", 0.1678, 0.4843, 0.6339], ["O", 0.216, 0.8404, 0.9249], ["N", 0.322, 0.0348, 0.2514], ["O", 0.9193, 0.3477, 0.0749], ["O", 0.2509, 0.2311, 0.1294], ["Si", 0.7297, 0.5747, 0.094], ["Er", 0.147, 0.1123, 0.2425], ["O", 0.875, 0.2547, 0.5668], ["Si", 0.3827, 0.5545, 0.1743], ["Er", 0.7834, 0.2317, 0.0121], ["Er", 0.7704, 0.0624, 0.2728], ["O", 0.7299, 0.8654, 0.2215], ["N", 0.6683, 0.1484, 0.5127], ["O", 0.5615, 0.0433, 0.2563], ["Si", 0.8501, 0.7918, 0.1604], ["O", 0.7331, 0.3498, 0.3942], ["N", 0.7918, 0.0009, 0.6865], ["N", 0.1496, 0.448, 0.0718], ["Si", 0.4433, 0.9907, 0.3215], ["Er", 0.8168, 0.54, 0.5398], ["O", 0.1351, 0.5897, 0.5433], ["O", 0.8995, 0.7207, 0.5083], ["Er", 0.6012, 0.8855, 0.0681], ["O", 0.6997, 0.4632, 0.1864], ["O", 0.7908, 0.5787, 0.7221], ["O", 0.4527, 0.848, 0.2612], ["Er", 0.6861, 0.4352, 0.795], ["Er", 0.9455, 0.863, 0.6352], ["Si", 0.9767, 0.0267, 0.451], ["Er", 0.0998, 0.7134, 0.8252], ["Er", 0.9574, 0.4624, 0.2198], ["Er", 0.4086, 0.9173, 0.8452], ["N", 0.8038, 0.0661, 0.9], ["N", 0.3676, 0.3034, 0.4768], ["N", 0.4854, 0.4782, 0.4619], ["Si", 0.4213, 0.41, 0.5809], ["Er", 0.4304, 0.1441, 0.1259], ["O", 0.572, 0.5913, 0.8481], ["N", 0.4636, 0.6228, 0.28], ["Si", 0.2078, 0.3607, 0.1756], ["N", 0.8387, 0.9721, 0.4503], ["N", 0.3261, 0.4324, 0.2457], ["O", 0.4414, 0.7613, 0.968], ["O", 0.79, 0.531, 0.9681], ["Er", 0.0664, 0.723, 0.3898], ["Si", 0.1508, 0.9701, 0.9474], ["O", 0.0175, 0.0538, 0.5908], ["O", 0.1415, 0.8178, 0.6494], ["O", 0.1511, 0.9839, 0.0912], ["Si", 0.7287, 0.0122, 0.5512], ["O", 0.8474, 0.3195, 0.8329], ["O", 0.481, 0.3362, 0.6841], ["Si", 0.5416, 0.6051, 0.4123], ["Si", 0.6702, 0.3458, 0.2655], ["O", 0.2755, 0.6513, 0.1354], ["O", 0.4493, 0.533, 0.047], ["O", 0.9663, 0.1306, 0.3515], ["O", 0.4263, 0.9705, 0.0371], ["N", 0.5665, 0.0834, 0.7872]]}, "run_times": ["r²SCAN and HSE06 on the channel's crystal in our DFT code (4 atoms): 11 s on 16 vCPUs (Intel Xeon).", "melt, quench and vibrations of the glass with PET-MAD, 6 runs (111 atoms): 988 to 1,583 s each on 4 vCPUs (AMD EPYC, Intel Xeon).", "r²SCAN relaxation of the glass in our DFT code, 6 runs (111 atoms): 301 to 772 s each on 16 vCPUs (Intel Xeon).", "levels of the glass in our DFT code, once with HSE06 and twice with dielectric-dependent PBE0, 6 runs (111 atoms): 330 to 475 s each on 16 vCPUs (Intel Xeon).", "melt and quench of the insulator on the channel with PET-MAD, 10 runs (292 atoms): 829 to 1,209 s each on 16 vCPUs (AMD EPYC, Intel Xeon).", "r²SCAN relaxation of the stack in our DFT code, 10 runs (382 atoms): 463 to 908 s each on 16 vCPUs (Intel Xeon)."]}